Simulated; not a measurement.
{"step": "Me-amd* + HI* → HMe-amd* + I*", "abbreviations": {"HMe-amd": "N,N'-dimethylacetamidine, C4H10N2", "Me-amd": "N,N'-dimethylacetamidinate, C4H9N2"}, "face": "Ru(0001)", "about": "Part of a network of reactions for the thermal atomic layer deposition of Ru on itself. The slab was cut from the crystal at rev-vdW-DF2's lattice (a = 2.711, c = 4.276 Å), and is 6.4 Å thick, with its lowest 50% of atoms held. In rev-vdW-DF2's tests of this slab with Cl, CO and an adatom, a finer k-mesh than the energies' moved an energy of adsorption by up to 0.01 eV (0.5%), a wider cell (where the site was the same) by 0.01 eV (0.6%), and more held layers by 0.07 eV (3.3%), where the percentages are of those energies' mean size.", "method": "Plane-wave PAW DFT in our DFT code. rev-vdW-DF2 made the structures and vibrations, from starts that learned potentials proposed, and r²SCAN+rVV10, optB88-vdW and RPBE are single points on those structures. optB88-vdW is close kin to rev-vdW-DF2, so their agreement shows little, and RPBE has no dispersion, so it binds large fragments too weakly. A star marks what is adsorbed. Each fragment is alone in its cell on a clean face, where a film that grows is crowded and rough. Energies are electronic, with no zero-point energy unless they say so. The slab is Ru64, with its lowest 32 atoms held, in a cell of 1.02 nm² by 25 Å, with a dipole correction. Its k-mesh is 2×2 shifted for structures and 3×3 shifted for energies, which are extrapolated from a Gaussian smearing of 0.2 eV. Each energy had a search for lower electronic states. rev-vdW-DF2's also tested for a magnet, and the other methods have spin only where it found one. Wavenumbers are with the slab held still, so by the reduced mass the stretch of a bond to one of its atoms is too low, by up to about half where that atom is much the lighter. Reactants and products are each at their lowest found, and apart, from runs that aren't among those timed here. Atoms count as bonded within 1.22 times the sum of their covalent radii plus 0.1 Å, and hollows of different stacking aren't told apart.", "search": "The learned potential PET-MAD began 18 scans and 40 guesses with the bonds half made, and refined the lowest, which it also tried at 24 other places. Another learned potential climbed from 32 copies of the lowest tops. DFT tried 4 of the lowest paths, and a lower one may exist. Moves between sites and conformers are taken to be faster than the step. One calculator jumped between all these structures, which is the likely cause of any warning on its trajectory's energy.", "known_errors": ["Against 15 barriers of small molecules on Ru, Rh, Ir and NiAl, derived from measurements (three are those of functionals that match molecular beams, one of them RPBE), the mean absolute error was 0.41 eV (46% of the mean size) in rev-vdW-DF2, 0.50 (55%) in r²SCAN+rVV10, 0.35 (39%) in optB88-vdW and 0.16 (18%) in RPBE. On average rev-vdW-DF2 put the 7 from the gas 0.56 eV (77%) too low, the 5 splittings on the surface 0.29 eV (31%) too low and the 3 recombinations 0.28 eV (22%) too high. In rev-vdW-DF2, 29 differences between them of over 0.2 eV (0.87 on average) were 58% off, and 86% had the right sign. So rev-vdW-DF2 missed our pass mark (0.2 eV and 25%, with differences under 50% off and 85% right in sign). RPBE met it. Trends between faces are barely tested. No measured case had a halogen, a precursor or a large ligand, or was on Mo or a silicide.", "A random 162 steps were searched again on PET-MAD alone, about three times as hard and from another seed. In rev-vdW-DF2 its top was over 0.1 eV lower (about 14% of a typical barrier) in 24, and that much higher in 11. Only 10 of the lower ones were converged saddles that lead to the products, and those were at most 0.5 eV lower.", "As a test of the program alone, VASP made r²SCAN+rVV10 single points on the same structures for 1099 steps of smaller fragments without spin. Its barriers differed from our DFT code's by a mean 0.004 eV (0.6% of their mean size), and by at most 0.03."], "outcome": "The top is a saddle that was converged on DFT's forces, with a negative curvature along its mode. DFT relaxations from its two sides gave the structures before and after it. Those could stop at 0.05 eV/Å, so either may be a shelf and no true minimum.", "top_above_the_reactants_eV": {"rev-vdW-DF2": 0.17, "r²SCAN+rVV10": 0.16, "optB88-vdW": 0.25, "RPBE": 0.55, "range": "0.39 eV, 138% of their mean size (0.09 eV without RPBE)"}, "reaction_energy_eV": {"rev-vdW-DF2": -2.07, "r²SCAN+rVV10": -2.24, "optB88-vdW": -1.97, "RPBE": -1.81, "range": "0.43 eV, 21% of their mean size (0.27 eV without RPBE)", "signs": "agree"}, "rates": {"about": "By transition-state theory, at kT/h over the highest in free energy of the top and the two sides, with no tunnelling, diffusion or count of equivalent paths. Where two fragments meet, a constant is per site, and is to be multiplied by both coverages. The adsorbate's atoms vibrate harmonically on a rigid slab, with imaginary modes and those under 50 cm⁻¹ raised to that, which understates the entropy of what is loosely bound.", "°C": [200, 300, 400], "forward": {"rev-vdW-DF2_zero_point_change_to_the_top_eV": -0.04, "rev-vdW-DF2_prefactor_over_the_top_at_300_°C_per_s": "1.3e+11", "log10_rate_constant_per_s": {"rev-vdW-DF2": [9.8, 10.1, 10.2], "r²SCAN+rVV10": [9.9, 10.1, 10.2], "optB88-vdW": [8.9, 9.3, 9.6], "RPBE": [5.7, 6.6, 7.3], "range": [4.2, 3.5, 2.9], "range_without_RPBE": [1.0, 0.8, 0.6]}}, "backward": {"rev-vdW-DF2_zero_point_change_to_the_top_eV": -0.23, "rev-vdW-DF2_prefactor_over_the_top_at_300_°C_per_s": "1.1e+13", "log10_rate_constant_per_s": {"rev-vdW-DF2": [-8.3, -4.5, -1.8], "r²SCAN+rVV10": [-10.1, -6.0, -3.1], "optB88-vdW": [-8.2, -4.4, -1.7], "RPBE": [-9.8, -5.7, -2.8], "range": [1.9, 1.6, 1.4], "range_without_RPBE": [1.9, 1.6, 1.4]}}}, "in_rev-vdW-DF2": {"apart": {"Me-amd*": "N to 2 Ru; N to 1 Ru", "HI*": "I to 1 Ru", "HMe-amd*": "N to 2 Ru; C to 1 Ru; N to 1 Ru", "I*": "I to 3 Ru"}, "along_the_path": {"before": {"eV_against_the_top_on_the_structures_mesh": -0.09, "parting_I16–H17_Å": 1.74, "forming_N5–H17_Å": 2.93, "bonded": "N to 2 Ru (×2); C to 1 Ru; I to 3 Ru"}, "top": {"eV_against_the_top_on_the_structures_mesh": 0.0, "parting_I16–H17_Å": 1.73, "forming_N5–H17_Å": 2.05, "bonded": "N to 2 Ru (×2); C to 1 Ru; I to 2 Ru"}, "after": {"eV_against_the_top_on_the_structures_mesh": -1.96, "parting_I16–H17_Å": 2.72, "forming_N5–H17_Å": 1.03, "bonded": "N to 1 Ru; C to 1 Ru; N to 2 Ru; I to 3 Ru"}}, "at_the_top": {"bonds_to_the_slab_Å": {"N5–Ru(s)": [2.16, 2.38], "C6–Ru(s)": [2.14], "N11–Ru(s)": [2.09, 2.18], "I16–Ru(s)": [2.69, 2.81]}, "own_bonds_Å": {"C1–N5": 1.48, "N5–C6": 1.41, "C6–C7": 1.51, "C6–N11": 1.44, "N11–C12": 1.47, "I16–H17": 1.73}, "bader_charge_e": -0.56, "bader_charges_e": {"C1": 0.28, "N5": -0.99, "C6": 0.58, "C7": 0.02, "N11": -0.99, "C12": 0.31, "I16": 0.1}, "work_function_eV": {"clean": 5.3, "with_it": 3.76}, "d_band_centre_of_the_bonded_atoms_when_clean_eV": -1.46, "largest_move_of_a_slab_atom_Å": 0.14, "wavenumbers_cm-1": "192i 47 81 104 116 124 142 152 190 202 228 261 271 289 315 344 372 484 495 535 586 728 887 998 1002 1039 1066 1074 1078 1115 1189 1226 1344 1378 1382 1396 1408 1419 1420 1428 1449 1466 2873 2890 2906 2937 2957 2971 2973 2996 3037", "structure_Å": "C1 0.00 0.00 2.81; H2 0.22 0.30 3.85; H3 -0.11 -1.10 2.78; H4 -0.96 0.45 2.51; N5 1.06 0.50 1.91; C6 2.34 -0.07 2.06; C7 2.56 -1.11 3.14; H8 1.82 -1.91 3.10; H9 2.52 -0.65 4.15; H10 3.56 -1.56 3.00; N11 3.48 0.71 1.70; C12 4.28 1.23 2.82; H13 5.11 1.84 2.42; H14 4.70 0.42 3.43; H15 3.66 1.89 3.46; I16 0.45 4.12 2.41; H17 0.78 2.43 2.57; Ru(s) 1.59 -0.57 0.12; Ru(s) 0.32 1.75 0.02; Ru(s) 4.35 -0.46 0.08; Ru(s) 3.06 1.83 -0.02; Ru(s) -1.06 4.18 0.04; Ru(s) 1.67 4.21 0.01"}}, "run_times": ["a search for a fragment's poses with the learned potential PET-MAD (79 atoms): 188 s on 16 vCPUs (AMD EPYC).", "a search for a step's saddles with the learned potential PET-MAD (81 atoms): 2,462 s on 16 vCPUs (AMD EPYC).", "rev-vdW-DF2 search for a saddle and its ends in our DFT code, with the learned potential PET-MAD choosing the steps, 2 runs (81 atoms): 520 to 738 s each on 16 vCPUs (AMD EPYC).", "rev-vdW-DF2 relaxation of a slab in our DFT code (64 atoms): 29 s on 16 vCPUs (AMD EPYC).", "rev-vdW-DF2 single point on a slab in our DFT code, with a search for lower electronic states, 3 runs (64 to 81 atoms): 18 to 497 s each on 16 vCPUs (AMD EPYC).", "r²SCAN+rVV10 single point on a slab in our DFT code, with a search for lower electronic states, 2 runs (64 to 81 atoms): 115 to 226 s each on 16 vCPUs (AMD EPYC).", "optB88-vdW single point on a slab in our DFT code, with a search for lower electronic states, 2 runs (64 to 81 atoms): 35 to 90 s each on 16 vCPUs (AMD EPYC).", "RPBE single point on a slab in our DFT code, with a search for lower electronic states, 2 runs (64 to 81 atoms): 31 to 71 s each on 16 vCPUs (AMD EPYC).", "searches for saddles and their ends with a learned potential, and not DFT (81 atoms): 32 s on one shared H100.", "rev-vdW-DF2 force constants of an adsorbate by finite differences in our DFT code, 3 runs (81 atoms): 562 to 829 s each on 16 vCPUs (AMD EPYC)."]}